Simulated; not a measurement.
{"formula": "AgZnF3", "space_group": "Pm-3m", "property": "spin–orbit splittings at the band edges", "method": {"name": "r²SCAN with spin–orbit coupling", "program": "dft", "known_error": "In our tests on 11 semiconductors with no atom heavier than tellurium, r²SCAN's split-off energies were typically 5% under the measured ones (in Carrier and Wei, arXiv:cond-mat/0403409), while its gaps are usually too narrow, and its spin splittings have had only one test against measurement (Sakano et al., arXiv:1205.3005)."}, "notes": ["The bands, and so the gap, were made self-consistent with spin–orbit coupling, with no atom moved.", "The crystal has an inversion, which with time reversal keeps every level twofold, so no band's spins are split.", "Coordinates of k are in the reciprocal axes of the conventional cell.", "The remaining notes are on the crystal's structure and ground state.", "A real form can lie above another if it is made at high pressure or temperature. DFT can also misrank two forms, as r²SCAN puts rutile above anatase, and hcp Co above bcc.", "r²SCAN puts Cu's and Ag's filled d levels too high, so such a compound's gap is typically 1 to 2 eV too narrow, and can close."], "structure": {"cell": {"a": 3.984}, "sites": [["Ag", "1a", 0, 0, 0], ["Zn", "1b", 0.5, 0.5, 0.5], ["F", "3c", 0, 0.5, 0.5]], "relaxed_in": "r²SCAN", "starting_structure": "a calculated one from the Materials Project"}, "values": {"r²SCAN_gap_without_the_coupling_eV": 2.04, "r²SCAN_gap_with_the_coupling_eV": 2.03, "valence_top_at": "near k = (0.5, 0.5, 0.49)", "conduction_bottom_at": "Γ", "valence_spin_splitting_meV": 0, "valence_spin_splitting_coefficient_α_eV_Å": 0, "conduction_spin_splitting_meV": 0, "conduction_spin_splitting_coefficient_α_eV_Å": 0}, "ground_state": {"method": "r²SCAN", "program": "dft", "energy_above_hull_meV_per_atom": 33, "magnetic_order": "none"}, "notes_on_the_results": {"notes": ["Without the coupling, neither edge is a threefold level that lies clear of the other bands, so no split-off energy is given.", "The remaining notes are on the crystal's structure and ground state.", "The crystal lies 33 meV per atom above another structure of this formula, one built by analogy in space group R-3c."]}, "run_times": {"this_property": ["r²SCAN+SOC single point with band energies (5 atoms, 128 k-points, with a search for the band edges): 17 s on 4 vCPUs (AMD EPYC)."]}}